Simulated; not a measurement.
{"formula": "Y2NiZn5", "space_group": "Cmcm", "property": "electric field gradients and quadrupole couplings", "method": {"name": "r²SCAN", "program": "our DFT code", "known_error": "In our tests on 74 crystals, 83 quadrupole couplings of various elements lay typically 10% from the measured ones, and within 25% four times in five, though small ones can be far off."}, "notes": ["The gradients are for atoms at rest. Vzz is the tensor's principal value of largest size. A coupling is the size of eQVzz/h, for the isotope's tabulated quadrupole moment Q (Stone, IAEA, INDC(NDS)-0833, 2021). A site's number counts its element's sites in the structure's order.", "The gradient at Ni is less sure than the known error says. In our repeats of gradients over 0.3 × 10²¹ V/m² that passed our other checks, our DFT code's and VASP's sizes differed by over a quarter at 17 of 48 sites of Ni and 12 of 44 of Ir, against 4% of all others."], "caution": "Some of these results are doubtful; see the notes after them.", "structure": {"cell": {"a": 4.143, "b": 15.735, "c": 8.785}, "sites": [["Y", "4a", 0, 0, 0], ["Y", "4c", 0, 0.1884, 0.25], ["Ni", "4c", 0, 0.5551, 0.25], ["Zn", "4c", 0, 0.402, 0.25], ["Zn", "8f", 0, 0.1913, 0.6077], ["Zn", "8f", 0, 0.3549, 0.5229]], "relaxed_in": "r²SCAN", "starting_structure": "a calculated one from the Alexandria database"}, "values": {"sites": {"Y1": {"Vzz_1e21_V_per_m2": 5.33, "asymmetry": 0.74}, "Y2": {"Vzz_1e21_V_per_m2": -5.08, "asymmetry": 0.13}, "Ni": {"Vzz_1e21_V_per_m2": 4.47, "asymmetry": 0.27, "isotope": "61Ni", "quadrupole_coupling_size_MHz": 17.5, "highest_NQR_line_MHz": 8.87}, "Zn1": {"Vzz_1e21_V_per_m2": 4.28, "asymmetry": 0.42, "Vzz_axis": "along a", "isotope": "67Zn", "quadrupole_coupling_size_MHz": 12.6, "highest_NQR_line_MHz": 3.67}, "Zn2": {"Vzz_1e21_V_per_m2": 4.2, "asymmetry": 0.55, "Vzz_axis": "at 88° to its shortest bond (to Zn)", "isotope": "67Zn", "quadrupole_coupling_size_MHz": 12.4, "highest_NQR_line_MHz": 3.53}, "Zn3": {"Vzz_1e21_V_per_m2": 3.99, "asymmetry": 0.18, "Vzz_axis": "towards a neighbouring Zn", "isotope": "67Zn", "quadrupole_coupling_size_MHz": 11.8, "highest_NQR_line_MHz": 3.51}}}, "ground_state": {"method": "r²SCAN", "program": "our DFT code", "energy_above_hull_meV_per_atom": 76, "magnetic_order": "none"}, "notes_on_the_results": {"notes": ["At Y1, Y2 and Ni, a coarser mesh of k-points may change the gradient by up to a quarter, or by 0.04 × 10²¹ V/m² where it is small."]}, "run_times": {"this_property": ["Our DFT code, r²SCAN single point with electric field gradients, 2 runs (16 atoms): 19 s (640 k-points) and 38 s (400 k-points) on 16 vCPUs."]}}